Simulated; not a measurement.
{"formula": "FeF6", "space_group": "C2/c", "property": "electronic permittivity and Born charges", "method": {"name": "HSE06 perturbation theory, with the ions held, on the structure from r²SCAN+U+rVV10 (U = 2.5 eV on Fe), in its magnetic order", "program": "dft", "known_error": "In our tests of HSE06 on 15 magnetic insulators, beside four in which it gave no value or didn't finish, the electronic permittivity was typically 6% from the measured one, and no crystal's mean error was much over 10%, except in two compounds of Eu, whose values were 20 and 51% too high, but no tested crystal was made of layers or chains."}, "notes": ["The indices and the reflectance, at normal incidence, hold well below the gap and above the vibrations, and the polarisability is by Clausius and Mossotti's relation. A single permittivity is a mean over directions, and the single index and the reflectance follow from the mean electronic permittivity. The principal indices are listed lowest first, and the birefringence is their spread.", "Tensors have x along a and y in the plane of a and b, and a Born tensor is that of the atom at its site's listed position, with a row for each direction of the field. An element's sites are numbered in the structure's order.", "The remaining notes are on the crystal's structure and ground state.", "In our tests on five chlorides and bromides, the gap in r²SCAN with a U was up to 1.5 eV too narrow. We have tested no fluoride, whose gap may be several eV too narrow.", "r²SCAN+U+rVV10 can choose the wrong magnetic order, or give one to a crystal that really has none."], "caution": "Some of these results are doubtful; see the notes after them.", "structure": {"cell": {"a": 2.997, "b": 9.318, "c": 13.974, "beta": 102.87}, "sites": [["Fe", "4c", 0.25, 0.25, 0], ["F", "8f", 0.0478, 0.0457, 0.7033], ["F", "8f", 0.2382, 0.372, 0.4635], ["F", "8f", 0.1286, 0.3248, 0.8855]], "relaxed_in": "r²SCAN+U+rVV10 (U = 2.5 eV on Fe)", "starting_structure": "a calculated one from the Materials Project"}, "values": {"electronic_permittivity": 2.28, "refractive_index": 1.51, "principal_refractive_indices": [1.401, 1.535, 1.586], "birefringence": 0.185, "reflectance_below_the_gap": 0.041, "electronic_polarisability_Å3_per_formula_unit": 6.79, "electronic_permittivity_tensor": [[2.49, 0, -0.06], [0, 1.96, 0], [-0.06, 0, 2.39]], "born_charges_e": [{"site": "Fe", "mean": 3.28, "tensor": [[4.75, 0.07, -0.07], [0.19, 2.43, -0.04], [0.09, -0.19, 2.67]]}, {"site": "F1", "mean": -0.01, "tensor": [[0, 0, -0.01], [0.01, 0, -0.04], [-0.02, 0, -0.02]]}, {"site": "F2", "mean": -1.02, "tensor": [[-1.95, 0.05, 0], [0.09, -0.78, 0.25], [-0.02, 0.21, -0.31]]}, {"site": "F3", "mean": -0.62, "tensor": [[-0.43, 0.02, 0.05], [0.01, -0.44, 0.26], [-0.01, 0.31, -1.0]]}]}, "ground_state": {"method": "r²SCAN+U+rVV10", "program": "dft", "energy_above_hull_meV_per_atom": 59, "magnetic_order": "ferromagnetic", "kind_of_order_is_decided_in_this_method": false}, "notes_on_the_results": {"notes": ["Where the gap without exact exchange is narrow or closed, as it is here, HSE06's electronic permittivity can be far off.", "The structure's stability wasn't tested in HSE06. In r²SCAN+U+rVV10 a vibration at Γ is imaginary, at 51i cm⁻¹.", "The remaining notes are on the crystal's structure and ground state.", "The magnetic order is undecided, since the lowest states are too close to rank with confidence."]}, "run_times": {"this_property": ["HSE06 single point (14 atoms, 48 k-points, spin-polarised): 4.3 min on 16 vCPUs (Intel Xeon).", "HSE06 DFPT permittivity and Born charges with their ground state (14 atoms, 48 k-points, spin-polarised): 6.4 min on 32 vCPUs (AMD EPYC).", "Together these used 4.5 vCPU-hours."]}}